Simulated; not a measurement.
{"formula": "Ag2CdSnSe2S2", "space_group": "Fmm2", "property": "phonon spectrum", "method": {"name": "harmonic phonons by finite displacements in r²SCAN+rVV10", "program": "The DFT code for the forces and phonopy 4.13 for the dynamical matrices, with our own scripts for the force constants, their interpolation and the sums", "known_error": "In our tests of r²SCAN on insulators without moments, the highest optical frequency at Γ, without any longitudinal shift, was typically 1.3% from the measured one (91 crystals) and the entropy at 298 K 1.2% (62), with nine in ten within about 6 and 4%, but one soft polar mode was 30% too low. Those tests had phonopy's usual interpolation, and not this one, which hasn't been tested against measurement. It's least sure for the softest sound waves, which it can make too stiff or too soft, and so for the displacements, above all in layers, chains or molecules."}, "notes": ["The force constants are from frozen waves at 5 distinct wavevectors, on a superlattice that is at least 11 Å across.", "The LO–TO splitting is from Born charges and ε∞ found by perturbation theory with r²SCAN.", "The optical frequencies at Γ are without the shift of the longitudinal modes.", "The sums over the modes are given whether or not the crystal survives to each temperature, and leave out anharmonicity and thermal expansion.", "An instability between the calculated wavevectors could be missed, as could a weak one to a uniform strain.", "The Debye temperature is that of a Debye spectrum with the same mean frequency, and can lie far from the usual one, which rests on the sound waves.", "Wavevectors q are in the reciprocal axes of the conventional cell.", "The values leave out spin–orbit coupling.", "The remaining notes are on the crystal's structure and ground state.", "r²SCAN+rVV10 puts Cu's and Ag's filled d levels too high, so such a compound's gap is typically 0.6 to 1.1 eV too narrow, and can close."], "values": {"has_imaginary_modes": false, "highest_frequency_cm-1": 338, "optical_frequencies_at_gamma_cm-1": [22, 29, 34, 53, 60, 61, 114, 117, 126, 139, 158, 170, 179, 217, 218, 235, 244, 255, 261, 317, 324], "highest_longitudinal_frequency_at_gamma_cm-1": 337, "frequencies_at_zone_boundary_cm-1": {"q = (0, 0, 1)": [12, 22, 23, 35, 37, 47, 52, 54, 85, 93, 119, 128, 142, 162, 170, 181, 214, 224, 235, 242, 259, 265, 318, 333], "q = (0, 1, 0)": [15, 29, 30, 30, 37, 40, 50, 55, 97, 109, 112, 125, 135, 163, 170, 178, 216, 223, 231, 238, 261, 264, 315, 329], "q = (1, 0, 0)": [16, 31, 32, 33, 34, 37, 49, 51, 99, 109, 115, 119, 134, 165, 169, 175, 219, 227, 233, 239, 259, 262, 317, 333], "q = (1/2, 1/2, 1/2)": [22, 26, 31, 35, 47, 53, 63, 67, 96, 97, 111, 115, 150, 152, 167, 182, 212, 231, 239, 246, 248, 268, 318, 332]}, "dispersion_cm-1": {"(ζ, 0, 0)": {"ζ = 0": [0, 0, 0, 22, 29, 34, 53, 60, 61, 114, 117, 130, 144, 158, 170, 179, 217, 218, 235, 255, 256, 261, 324, 337], "ζ = 1/4*": [13, 21, 25, 30, 34, 43, 51, 56, 66, 115, 115, 125, 147, 154, 170, 179, 217, 220, 235, 244, 262, 264, 321, 338], "ζ = 1/2*": [23, 30, 31, 34, 39, 46, 47, 67, 78, 112, 114, 117, 146, 155, 171, 178, 217, 223, 235, 238, 262, 266, 318, 338], "ζ = 3/4*": [23, 28, 32, 35, 41, 45, 48, 53, 95, 109, 113, 118, 138, 163, 170, 176, 218, 226, 234, 237, 262, 263, 317, 335], "ζ = 1": [16, 31, 32, 33, 34, 37, 49, 51, 99, 109, 115, 119, 134, 165, 169, 175, 219, 227, 233, 239, 259, 262, 317, 333]}, "(0, ζ, 0)": {"ζ = 0": [0, 0, 0, 22, 30, 34, 53, 60, 61, 116, 117, 126, 139, 158, 178, 179, 217, 233, 243, 244, 255, 261, 317, 324], "ζ = 1/4*": [12, 18, 25, 34, 35, 37, 53, 58, 62, 112, 117, 126, 139, 159, 171, 184, 215, 237, 243, 244, 256, 257, 317, 325], "ζ = 1/2*": [17, 31, 32, 35, 37, 51, 51, 61, 73, 104, 118, 126, 138, 160, 166, 184, 213, 238, 241, 244, 251, 258, 317, 326], "ζ = 3/4*": [18, 30, 33, 37, 40, 42, 50, 55, 92, 102, 117, 125, 136, 162, 167, 181, 214, 230, 234, 239, 259, 261, 316, 328], "ζ = 1": [15, 29, 30, 30, 37, 40, 50, 55, 97, 109, 112, 125, 135, 163, 170, 178, 216, 223, 231, 238, 261, 264, 315, 329]}, "(0, 0, ζ)": {"ζ = 0": [0, 0, 0, 22, 29, 34, 53, 60, 61, 114, 120, 126, 139, 158, 170, 181, 218, 218, 235, 244, 261, 264, 317, 333], "ζ = 1/4*": [9, 10, 24, 25, 30, 32, 52, 59, 60, 115, 118, 126, 140, 158, 170, 181, 218, 219, 235, 243, 261, 264, 317, 333], "ζ = 1/2*": [16, 17, 26, 30, 32, 47, 50, 57, 58, 112, 117, 127, 141, 160, 170, 181, 216, 221, 235, 243, 260, 264, 317, 333], "ζ = 3/4*": [17, 21, 21, 34, 35, 48, 53, 55, 71, 103, 118, 128, 142, 162, 170, 181, 215, 223, 235, 242, 259, 264, 318, 333], "ζ = 1": [12, 22, 23, 35, 37, 47, 52, 54, 85, 93, 119, 128, 142, 162, 170, 181, 214, 224, 235, 242, 259, 265, 318, 333]}}, "density_of_states": {"bin_width_cm-1": 20, "percent_of_modes": [3, 15, 13, 4, 3, 10, 4, 5, 8, 2, 4, 9, 6, 5, 0, 4, 4]}, "mean_frequency_cm-1": 145, "mean_frequency_by_element_cm-1": {"Ag": 71, "Cd": 94, "Sn": 141, "Se": 145, "S": 247}, "debye_temperature_of_the_mean_frequency_K": 278, "widest_gap_cm-1": 47, "branch_groups": [{"branches": 16, "range_cm-1": [0, 185], "kinetic_energy_percent": {"Ag": 36, "Se": 29, "Cd": 18, "Sn": 12}}, {"branches": 6, "range_cm-1": [211, 268], "kinetic_energy_percent": {"S": 60, "Se": 22, "Sn": 11}}, {"branches": 2, "range_cm-1": [315, 338], "kinetic_energy_percent": {"S": 83, "Sn": 16}}], "zero_point_energy_meV_per_atom": 27.0, "vibrational_free_energy_meV_per_atom": {"50 K": 25, "100 K": 17, "200 K": -10, "298 K": -49, "600 K": -210, "1000 K": -483}, "vibrational_entropy_J_per_K_mol_atoms": {"50 K": 9.6, "100 K": 19.2, "200 K": 33.0, "298 K": 42.1, "600 K": 59.1, "1000 K": 71.7}, "isochoric_heat_capacity_J_per_K_mol_atoms": {"50 K": 10.6, "100 K": 17.1, "200 K": 22.2, "298 K": 23.6, "600 K": 24.6, "1000 K": 24.8}, "isochoric_specific_heat_at_298_K_J_per_g_K": 0.282, "mean_on_site_force_constant_N_per_m": {"Ag": 51, "Cd": 85, "Sn": 199, "Se": 118, "S": 126}, "rms_displacement_along_one_axis_at_298_K_Å": {"Ag": 0.233, "Cd": 0.162, "Sn": 0.121, "Se": 0.164, "S": 0.149}, "rms_displacement_along_one_axis_at_0_K_Å": {"Ag": 0.061, "Cd": 0.05, "Sn": 0.041, "Se": 0.05, "S": 0.056}, "rms_displacement_by_axis_at_298_K_Å": {"Ag": {"a": 0.262, "b": 0.209, "c": 0.225}, "Cd": {"a": 0.148, "b": 0.159, "c": 0.176}, "Sn": {"a": 0.12, "b": 0.123, "c": 0.121}, "Se": {"a": 0.208, "b": 0.131, "c": 0.141}, "S": {"a": 0.127, "b": 0.178, "c": 0.139}}}, "structure": {"cell": {"a": 8.147, "b": 8.372, "c": 12.096}, "sites": [["Ag", "8b", 0.25, 0.25, 0], ["Cd", "4a", 0, 0, 0.2307], ["Sn", "4a", 0, 0, 0.7364], ["Se", "8c", 0, 0.2445, 0.8604], ["S", "8d", 0.2376, 0, 0.6143]], "relaxed_in": "r²SCAN+rVV10", "starting_structure": "a calculated one from the Open Quantum Materials Database"}, "ground_state": {"method": "r²SCAN+rVV10", "program": "dft", "energy_above_hull_meV_per_atom": 24, "magnetic_order": "none"}, "notes_on_the_results": {"notes": ["For the interpolation, each force constant, apart from the dipoles' part, which is summed by Ewald's method, is shared among its pair's periodic images, with weights that fall as the seventh power of their distance, and the shares are then adjusted to meet Born and Huang's conditions of rotational invariance and zero stress. That leaves the modes at the superlattice's own wavevectors as they were calculated.", "The zone's boundary is listed only where a wave doubles the cell. The softest mode there has 77% of its kinetic energy on Ag and 18% on Se. Ag moves furthest.", "The dispersion's lines are in the reciprocal axes of the conventional cell, and run from Γ up to the wave that doubles the primitive cell. A point with * is interpolated, which is least sure for the lowest branches, and can make a real mode imaginary, or an imaginary one real. At ζ = 0 the longitudinal modes have their shift for that direction."]}, "run_times": {"this_property": ["r²SCAN+rVV10 single point (8 atoms, 256 k-points): 34 s on 4 vCPUs (AMD EPYC).", "r²SCAN+rVV10 single point, 62 runs: from 14 s (8 atoms, 256 k-points) to 65 s (16 atoms, 128 k-points) on 16 vCPUs (AMD EPYC), summing to 36 min.", "r²SCAN DFPT permittivity and Born charges with their ground state (8 atoms, 180 k-points, further k-points of its own for the field's response): 62 s on 16 vCPUs (AMD EPYC).", "phonopy, phonon spectrum and thermal properties from given force constants (8 atoms): 4 s on 4 vCPUs (AMD EPYC).", "phonopy, phonon spectrum and thermal properties from given force constants (8 atoms): 9 s on 1 vCPU (Intel Xeon).", "phonopy, phonon density of states from given force constants (8 atoms): 3 s on 1 vCPU (Intel Xeon).", "phonopy, phonon dispersion from given force constants (8 atoms): 1 s on 1 vCPU (Intel Xeon).", "Together these used 10 vCPU-hours."]}}